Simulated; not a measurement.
{"material": "amorphous Fe₆₇B₁₇P₁₆", "nominal_atomic_percent": {"B": 17.0, "Fe": 67.0, "P": 16.0}, "how_its_cells_were_made": "The learned potential PET-OMat-S 1.0 cooled 4 melts of about 100 atoms (starting temperature 2200 to 2400 K) at 62 to 65 K/ps, with its pressure corrected to DFT's, to 45% of their starting temperature, and then to 300 K in a few ps. VASP, in r²SCAN at one k-point, with collinear spin from a ferromagnetic start, then relaxed each glass's atoms and volume at 0 K. So fast a quench leaves more disorder than a real glass has, and the composition may really crystallise or unmix.", "cell": "Number 3 of 4. One cell's values scatter about the glass's.", "atoms_in_the_cell": {"B": 16, "Fe": 65, "P": 16}, "structure": {"method": "A learned potential's quench, relaxed in r²SCAN by VASP.", "cubic_cell_side_angstrom": 10.168, "positions_angstrom": {"B": [[8.58, 4.83, 8.12], [9.15, 5.41, 5.37], [8.57, 0.04, 5.2], [6.38, 1.99, 0.28], [3.69, 6.48, 9.03], [6.15, 8.96, 0.56], [6.95, 4.07, 7.94], [3.4, 4.82, 9.22], [1.02, 2.75, 8.85], [3.4, 9.98, 0.28], [8.38, 7.33, 2.86], [3.55, 9.48, 8.73], [7.19, 0.1, 7.88], [7.41, 7.84, 4.29], [6.55, 7.29, 0.28], [7.91, 2.09, 1.24]], "Fe": [[1.76, 9.56, 7.46], [2.78, 1.26, 9.08], [6.21, 3.17, 2.12], [3.66, 7.85, 7.53], [9.04, 2.65, 8.16], [6.26, 7.78, 2.49], [7.65, 3.77, 10.03], [2.45, 3.39, 0.19], [9.53, 1.81, 5.54], [2.41, 8.59, 1.85], [1.14, 5.55, 4.98], [4.72, 5.41, 7.58], [7.98, 1.58, 3.63], [7.5, 5.84, 1.49], [7.45, 5.79, 4.06], [9.21, 10.13, 7.31], [8.07, 8.51, 1.06], [9.37, 7.48, 4.96], [0.42, 1.87, 3.18], [6.74, 0.4, 1.79], [1.15, 4.28, 2.01], [1.82, 0.9, 1.19], [6.66, 2.03, 8.27], [5.61, 7.42, 5.22], [9.37, 0.58, 1.54], [2.17, 5.89, 7.48], [4.59, 9.58, 1.88], [4.98, 3.36, 9.37], [5.3, 0.33, 9.56], [3.26, 9.12, 5.58], [3.34, 6.67, 5.11], [3.91, 6.84, 2.34], [1.87, 2.99, 4.87], [9.84, 6.43, 7.13], [7.42, 8.46, 8.76], [8.63, 9.33, 3.36], [6.31, 9.69, 4.25], [4.94, 5.57, 0.41], [7.96, 3.65, 6.07], [8.05, 0.75, 9.71], [0.39, 0.74, 9.27], [4.26, 1.8, 1.15], [3.28, 4.72, 3.45], [7.41, 5.93, 6.58], [1.04, 1.67, 7.13], [2.36, 6.14, 0.44], [5.38, 4.9, 4.87], [9.7, 5.76, 3.15], [4.67, 1.24, 5.42], [6.65, 5.85, 8.98], [5.44, 3.34, 6.64], [0.32, 4.03, 6.82], [8.79, 6.57, 9.57], [0.05, 7.8, 1.75], [4.36, 8.02, 0.02], [1.74, 8.85, 9.78], [7.53, 8.69, 6.26], [9.94, 2.68, 0.45], [2.75, 3.45, 7.8], [5.33, 9.66, 7.1], [0.53, 9.79, 5.2], [2.81, 0.61, 3.54], [8.67, 3.55, 2.44], [7.11, 1.15, 6.09], [0.37, 4.7, 9.22]], "P": [[5.08, 1.24, 3.21], [6.25, 2.79, 4.59], [9.53, 8.98, 9.65], [1.4, 7.73, 5.94], [2.61, 2.7, 2.55], [9.85, 3.78, 4.4], [1.72, 6.4, 2.78], [9.47, 4.98, 0.96], [5.56, 5.39, 2.68], [5.89, 7.41, 7.47], [2.46, 0.94, 5.69], [0.76, 9.73, 2.93], [0.83, 6.96, 9.05], [4.17, 8.51, 3.75], [4.45, 1.63, 7.68], [3.32, 4.5, 5.84]]}}, "density": {"method": "The volume that VASP's r²SCAN gave after the learned potential's quench.", "known_error": "Against 31 measured amorphous metals it was 3% high on average, and its root-mean-square error in a change was 9%.", "g_per_cm3": 6.79}}